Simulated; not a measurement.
{"material": "amorphous SiO₂/largely crystalline HfO₂ with an oxide layer of 75% Sr and 25% Eu", "family": "dipole layers between amorphous silica and largely crystalline hafnia", "design": {"dopant": "Eu", "codopant": "Sr", "share": 75}, "added_cations_1e14_per_cm2": {"Eu": 1.81, "Sr": 5.44}, "method": "Learned potentials made this structure. NEP89 quenched the two films, and PET-MAD relaxed them, and then, with every mass set to 25 u, melted the middle of the stack at 5000 K, held it at 3200 K for 4.5 ps, cooled it to 1400 K in 9 ps and then to 100 K, and relaxed it. r²SCAN in VASP at 420 eV (PAW, Γ point, dipole correction) then relaxed it for up to 12 steps, towards 0.12 eV/Å. Atoms tagged 0 stayed where the potentials put them, and those tagged 2 moved as one body. A threshold shift is the vacuum step of a blank, which is the same stack with a layer of HfO₂, less this stack's. The learned potential is poor for open 4f shells, so it melted Y in place of Eu, and only the DFT relaxation tells the two apart. There Eu is trivalent, with its 4f electrons held in the core, so their levels are left out of the gap. Our DFT code has no PAW file of Eu, Gd or Yb with 4f in the core, so VASP calculated these cells. The undoped ones are our DFT code's.", "check_against_measurements": "This method missed its check: for six elements, differences between mean shifts were 0.32 V off, where 0.25 was allowed and predicting no change gives 0.44. That supports a large change's direction, and not its size. The other quantities are unchecked. No measured shift was compared for Eu. Measured with Sr alone, in other stacks: the most negative of five caps of unknown dose (Kirsch et al., Applied Physics Letters, 2008), whose shifts were 0.25 to 0.6 V in size (Sivasubramani et al., VLSI Symposium 2007).", "limits": "There is no silicon channel, gate metal or fixed charge, and the layer was put at the interface by hand. The potentials have no explicit long-range electrostatics. PET-MAD's energies favour large dipoles more than r²SCAN's do, so it probably exaggerates differences between layers. The slab's free faces can set its gap. The melt's height is fixed by an assumed volume for each oxide, which the added thickness mostly repeats.", "note": "This is one small glass. Its step scatters from glass to glass by 0.6 to 1.2 V, depending on the layer, so only the mean of many is a prediction. A state's shares are of its weight inside VASP's PAW spheres, and another division would give other shares.", "zero_of_the_shifts": "The blank only adds HfO₂ to HfO₂, which should shift nothing, yet its vacuum step lies 0.26 ± 0.05 V from that of the stack with no layer, for an unknown cause. So the zero of these shifts is unsure by about that much, and those from the blank were mostly more negative than the measured ones.", "threshold_shift_of_all_cells_V": {"mean": -1.008, "standard_error": 0.083, "cells": 128, "mean_from_the_stack_with_no_layer": -0.743}, "r2SCAN": {"vacuum_step_hafnia_less_silica_eV": 0.583, "slab_gap_eV": 3.414, "highest_filled_state_shares": {"O": 0.89, "Si": 0.0, "Hf": 0.09, "Sr": 0.01, "Eu": 0.01}, "lowest_empty_state_shares": {"O": 0.5, "Si": 0.25, "Hf": 0.01, "Sr": 0.12, "Eu": 0.11}, "threshold_shift_V": -1.534, "largest_force_left_eV_per_angstrom": 0.166, "dopants": {"Eu": {"effective_coordination_number": 4.49, "oxygen_bond_angstrom": 2.25, "share_of_its_oxygens_on_Si": 0.73, "share_of_its_oxygens_on_Hf": 0.45}, "Sr": {"effective_coordination_number": 5.18, "oxygen_bond_angstrom": 2.537, "share_of_its_oxygens_on_Si": 0.55, "share_of_its_oxygens_on_Hf": 0.52}}, "Si_O_Si_bridges": 42, "oxygens_on_one_Si": 12, "O_O_bonds": 0}, "structure_from_the_learned_potentials": {"cell_angstrom": [10.5, 10.5, 29.0], "elements": "O O O O Si O O Si O O O Si O O Si O O Si O O O O O O O O O O Si O Si O Si O O Si O Si O O O O Si O Si O O Si O O Si Si Si O O Si O O O O O Si Si O Si Si O Si Si Si O O O O O O O O O O Hf Hf Hf Hf Hf O Hf O O Hf Hf O O O O O O O O Hf O O O Hf Hf O Hf O O Hf Hf O Hf O O Hf O O O O O O Hf O O Hf Hf Hf O O Hf Hf Hf O Hf O O O O O O O O O O Sr O O Sr Sr Eu Sr O Sr Eu O O O Sr O O", "tags": "01000010101100001000110010110110011101110110101010101000111111100011011021212121222121112212122222112212122111122221211112211211211122221111122111111111111111111", "positions_angstrom": [[1.927, 1.31, 7.579], [7.811, 7.341, 14.377], [3.949, 4.829, 5.808], [0.362, 1.265, 5.458], [1.901, 1.433, 5.946], [4.692, 8.739, 5.324], [8.984, 5.569, 11.505], [2.369, 4.428, 5.938], [1.962, 1.219, 12.123], [0.579, 6.617, 7.381], [1.08, 6.381, 11.61], [4.988, 3.166, 11.821], [9.398, 4.539, 7.159], [5.057, 4.369, 8.008], [8.849, 8.543, 6.003], [2.846, 0.21, 5.431], [2.552, 6.186, 13.809], [0.757, 1.27, 8.695], [10.086, 7.746, 5.282], [2.122, 8.178, 5.802], [9.887, 0.736, 11.773], [9.487, 9.32, 14.98], [7.41, 8.107, 5.37], [7.438, 3.297, 8.384], [4.298, 0.111, 14.524], [5.612, 6.641, 6.617], [4.868, 7.808, 9.381], [5.647, 6.612, 11.526], [5.364, 5.053, 6.577], [3.393, 3.502, 12.007], [5.249, 9.504, 13.926], [6.166, 9.104, 7.442], [8.04, 3.655, 6.907], [2.381, 2.604, 14.36], [0.103, 5.019, 9.5], [8.814, 8.341, 9.192], [9.86, 1.13, 7.891], [0.824, 0.971, 11.033], [5.287, 9.551, 12.194], [0.546, 2.279, 9.985], [2.357, 2.89, 5.384], [9.031, 9.828, 9.816], [8.23, 8.886, 14.108], [6.804, 4.389, 6.096], [2.129, 2.764, 12.778], [1.598, 4.3, 7.393], [7.364, 8.042, 9.855], [5.981, 8.136, 6.134], [7.295, 0.626, 11.243], [1.528, 5.65, 5.183], [5.693, 0.26, 11.188], [9.491, 1.085, 6.303], [6.234, 4.18, 9.073], [8.904, 10.156, 5.852], [3.611, 9.394, 7.63], [0.962, 7.053, 5.864], [6.813, 9.736, 14.413], [9.974, 7.472, 9.853], [6.767, 5.678, 9.318], [1.189, 0.031, 9.753], [5.673, 3.499, 10.383], [8.651, 10.215, 11.343], [6.173, 6.988, 10.075], [8.875, 8.168, 7.577], [4.966, 9.235, 8.52], [0.256, 5.11, 7.897], [8.496, 9.096, 12.461], [10.234, 6.124, 10.713], [3.306, 9.262, 6.03], [1.188, 6.918, 13.212], [5.213, 10.378, 9.659], [8.444, 2.309, 6.083], [2.57, 6.58, 23.755], [2.922, 2.455, 19.037], [2.566, 1.331, 23.758], [2.346, 8.391, 15.963], [6.068, 9.02, 23.814], [0.572, 3.131, 18.779], [4.315, 1.37, 21.804], [7.795, 5.53, 18.046], [9.569, 5.209, 22.284], [4.318, 2.624, 23.388], [0.819, 7.872, 23.385], [9.56, 4.381, 18.243], [7.817, 7.873, 23.385], [0.563, 8.175, 18.031], [0.746, 6.934, 19.72], [9.634, 0.479, 20.11], [7.817, 1.373, 21.803], [0.818, 2.622, 23.386], [1.062, 1.378, 19.596], [2.569, 9.021, 23.817], [9.539, 8.154, 20.109], [0.82, 4.094, 21.997], [0.814, 1.372, 21.802], [2.569, 3.772, 23.815], [9.567, 6.577, 23.756], [7.815, 6.623, 21.801], [6.117, 3.045, 16.816], [2.537, 8.974, 17.876], [6.066, 6.58, 23.755], [9.568, 3.768, 23.809], [2.562, 0.156, 20.234], [2.571, 10.459, 22.289], [9.577, 9.499, 18.572], [6.068, 1.331, 23.758], [6.068, 5.209, 22.285], [9.852, 4.333, 16.277], [9.55, 5.527, 20.101], [7.782, 6.906, 19.618], [4.323, 1.058, 19.611], [7.818, 9.346, 21.998], [6.068, 10.46, 22.288], [9.569, 9.017, 23.809], [6.069, 3.771, 23.812], [7.609, 1.351, 19.673], [4.316, 6.621, 21.799], [8.243, 8.109, 17.928], [4.102, 7.474, 17.535], [2.629, 7.879, 19.615], [6.154, 5.45, 20.184], [4.318, 4.094, 21.998], [4.318, 7.871, 23.386], [4.811, 7.934, 14.135], [5.806, 2.473, 19.554], [7.819, 2.624, 23.386], [3.556, 6.619, 15.683], [6.279, 4.06, 18.383], [4.318, 9.344, 21.999], [4.374, 4.948, 18.393], [2.394, 4.337, 18.41], [4.419, 6.676, 19.558], [9.57, 10.459, 22.286], [0.822, 9.345, 21.999], [2.569, 5.209, 22.285], [7.818, 4.096, 21.997], [6.062, 0.06, 20.176], [2.469, 5.39, 20.134], [8.196, 3.096, 18.945], [6.008, 7.865, 19.459], [0.753, 5.642, 18.179], [9.568, 1.327, 23.758], [0.817, 6.62, 21.801], [2.523, 4.941, 16.379], [4.037, 10.375, 18.003], [1.506, 10.18, 14.628], [0.693, 3.489, 12.67], [7.998, 0.243, 18.1], [9.098, 3.306, 11.376], [6.153, 9.243, 17.413], [0.949, 4.403, 14.885], [9.562, 7.018, 16.191], [5.908, 3.792, 12.965], [3.486, 7.77, 11.718], [6.259, 6.072, 13.61], [1.505, 8.48, 12.994], [4.953, 1.54, 11.785], [5.09, 5.489, 15.23], [4.789, 2.704, 15.062], [0.902, 0.138, 18.046], [0.046, 6.292, 14.129]]}, "structure_after_r2SCAN": {"cell_angstrom": [10.5, 10.5, 29.0], "elements": "O O O O Si O O Si O O O Si O O Si O O Si O O O O O O O O O O Si O Si O Si O O Si O Si O O O O Si O Si O O Si O O Si Si Si O O Si O O O O O Si Si O Si Si O Si Si Si O O O O O O O O O O Hf Hf Hf Hf Hf O Hf O O Hf Hf O O O O O O O O Hf O O O Hf Hf O Hf O O Hf Hf O Hf O O Hf O O O O O O Hf O O Hf Hf Hf O O Hf Hf Hf O Hf O O O O O O O O O O Sr O O Sr Sr Eu Sr O Sr Eu O O O Sr O O", "tags": "01000010101100001000110010110110011101110110101010101000111111100011011021212121222121112212122222112212122111122221211112211211211122221111122111111111111111111", "positions_angstrom": [[1.927, 1.31, 7.579], [7.914, 7.479, 14.446], [3.949, 4.829, 5.808], [0.362, 1.265, 5.458], [1.901, 1.433, 5.946], [4.692, 8.739, 5.324], [8.948, 5.346, 11.551], [2.369, 4.428, 5.938], [2.068, 1.22, 12.075], [0.579, 6.617, 7.381], [1.014, 6.357, 11.593], [5.136, 3.137, 11.853], [9.398, 4.539, 7.159], [5.057, 4.369, 8.008], [8.849, 8.543, 6.003], [2.846, 0.21, 5.431], [2.571, 6.313, 13.753], [0.757, 1.27, 8.695], [10.086, 7.746, 5.282], [2.122, 8.178, 5.802], [9.944, 0.785, 11.764], [9.605, 9.474, 14.961], [7.41, 8.107, 5.37], [7.438, 3.297, 8.384], [4.375, 0.207, 14.402], [5.612, 6.641, 6.617], [4.846, 7.806, 9.361], [5.692, 6.594, 11.479], [5.364, 5.053, 6.577], [3.584, 3.485, 12.267], [5.358, 9.594, 13.878], [6.166, 9.104, 7.442], [8.04, 3.655, 6.907], [2.387, 2.463, 14.429], [0.145, 4.988, 9.482], [8.797, 8.304, 9.198], [9.86, 1.13, 7.891], [0.881, 1.044, 11.016], [5.419, 9.554, 12.147], [0.606, 2.317, 9.959], [2.357, 2.89, 5.384], [9.124, 9.771, 9.818], [8.343, 9.007, 14.12], [6.804, 4.389, 6.096], [2.238, 2.695, 12.846], [1.598, 4.3, 7.393], [7.308, 8.124, 9.83], [5.981, 8.136, 6.134], [7.389, 0.635, 11.198], [1.528, 5.65, 5.183], [5.789, 0.255, 11.128], [9.491, 1.085, 6.303], [6.257, 4.207, 9.068], [8.904, 10.156, 5.852], [3.611, 9.394, 7.63], [0.962, 7.053, 5.864], [6.921, 9.86, 14.368], [9.8, 7.304, 9.894], [6.787, 5.728, 9.237], [1.191, 0.043, 9.755], [5.629, 3.63, 10.392], [8.747, 10.222, 11.322], [6.168, 7.007, 10.022], [8.875, 8.168, 7.577], [4.966, 9.235, 8.52], [0.256, 5.11, 7.897], [8.588, 9.122, 12.459], [10.178, 5.963, 10.736], [3.306, 9.262, 6.03], [1.167, 6.985, 13.144], [5.263, 10.388, 9.619], [8.444, 2.309, 6.083], [2.828, 6.592, 23.568], [3.165, 2.449, 18.883], [2.824, 1.343, 23.571], [2.542, 8.438, 15.853], [6.326, 9.032, 23.626], [0.835, 3.114, 18.57], [4.573, 1.382, 21.616], [8.095, 5.593, 17.92], [9.827, 5.221, 22.096], [4.576, 2.636, 23.201], [1.077, 7.884, 23.198], [9.814, 4.378, 18.147], [8.075, 7.885, 23.198], [0.795, 8.185, 17.894], [0.987, 6.936, 19.557], [9.897, 0.489, 19.931], [8.075, 1.385, 21.616], [1.076, 2.634, 23.199], [1.319, 1.384, 19.434], [2.827, 9.033, 23.63], [9.802, 8.165, 19.959], [1.078, 4.106, 21.81], [1.072, 1.384, 21.614], [2.827, 3.784, 23.628], [9.825, 6.589, 23.568], [8.073, 6.635, 21.614], [6.577, 3.399, 16.478], [2.762, 9.004, 17.765], [6.324, 6.591, 23.568], [9.826, 3.78, 23.622], [2.797, 0.145, 20.044], [2.829, 10.471, 22.102], [9.832, 9.524, 18.432], [6.326, 1.342, 23.571], [6.326, 5.221, 22.097], [9.939, 4.349, 16.162], [9.824, 5.537, 19.942], [8.024, 6.941, 19.49], [4.569, 1.055, 19.452], [8.076, 9.358, 21.81], [6.326, 10.471, 22.101], [9.827, 9.029, 23.622], [6.327, 3.783, 23.625], [7.853, 1.361, 19.493], [4.574, 6.632, 21.611], [8.459, 8.169, 17.842], [4.338, 7.475, 17.366], [2.878, 7.858, 19.441], [6.421, 5.456, 20.001], [4.576, 4.106, 21.811], [4.576, 7.883, 23.198], [4.937, 8.022, 14.11], [6.045, 2.397, 19.12], [8.077, 2.636, 23.199], [3.744, 6.722, 15.544], [6.58, 4.116, 18.207], [4.576, 9.356, 21.812], [4.637, 4.927, 18.249], [2.65, 4.331, 18.278], [4.667, 6.66, 19.399], [9.828, 10.471, 22.099], [1.08, 9.357, 21.812], [2.827, 5.221, 22.098], [8.076, 4.107, 21.809], [6.313, 0.085, 20.0], [2.724, 5.388, 19.965], [8.435, 3.143, 18.868], [6.235, 7.857, 19.307], [1.007, 5.634, 18.004], [9.826, 1.339, 23.571], [1.075, 6.632, 21.614], [2.831, 4.934, 16.255], [4.27, 10.384, 17.85], [1.629, 10.272, 14.613], [0.819, 3.454, 12.677], [8.279, 0.287, 17.927], [8.865, 3.137, 12.168], [6.398, 9.277, 17.288], [1.121, 4.465, 14.866], [9.669, 7.002, 16.166], [6.255, 3.628, 12.901], [3.568, 7.799, 11.824], [6.572, 6.062, 13.471], [1.475, 8.545, 12.909], [5.029, 1.539, 11.659], [5.156, 5.502, 14.904], [4.812, 2.99, 15.132], [1.164, 0.146, 17.876], [0.049, 6.327, 14.065]]}, "run_times": ["melt and quench of 2 cells with the learned potential PET-MAD, 64 runs (161 atoms): 1,931 to 5,747 s each on 4 vCPUs (AMD EPYC, Intel Xeon).", "r²SCAN relaxation in VASP, 128 runs (161 atoms): 1,063 to 5,224 s each on 16 vCPUs (AMD EPYC, Intel Xeon).", "HSE06 single point in VASP, 4 runs (161 atoms): 1,303 to 2,457 s each on 16 vCPUs (AMD EPYC, Intel Xeon)."]}